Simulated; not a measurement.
{"formula": "Sc3ZrB8", "space_group": "P6/mmm", "property": "orbital make-up of the electronic states", "method": {"name": "r²SCAN, with Löwdin's projections of the states", "program": "our DFT code", "known_error": "In our tests on 61 crystals, our DFT code and VASP agreed within 0.05 eV on a centre and 1 point on a share nine times in ten, but another choice of orbitals often changes a share by 10 to 60% of itself, and typically moves a centre by 0.1 eV, or by 0.3 for an early metal's d and 0.7 for a metal's p."}, "notes": ["Our DFT code projects the states on free atoms' orbitals, made orthogonal by Löwdin's method, and our own script averages over energy, so counts and shares are approximate.", "A shell's centre is the mean energy of the middle 80% of its filled states, over all its element's atoms, and its marks are the means around their 10% and 90% points. Its count includes its share of the bonds, so a formally empty shell has one too.", "Energies are from the Fermi level, and states are counted down to −17 eV. A shell may have gaps between its marks, so its centre is a mean and needn't be a level. Weight in a distant band can pull a mark far out, and the centre too.", "Densities of states are of both spins, and are converged to about 5%, except beside narrow peaks and in dips. Those at the Fermi level are averaged over about 0.1 eV, so beside a steep edge they take in its tail.", "The rest of the states lies in shells that aren't named, such as most elements' outer s, or in no orbital, as between the atoms. Most metals' empty p shells aren't projected on, so their neighbours' counts and shares take in part of that weight.", "The d shell of Sc is wide enough to take in part of the neighbours' states, so its weight in the filled states and at the Fermi level can be too high."], "values": {"filled_shells": {"Sc 3d": {"electrons_per_atom": 1.8, "centre_eV": -2.57, "lower_mark_eV": -8.0, "upper_mark_eV": -0.3}, "Zr 4d": {"electrons_per_atom": 2.9, "centre_eV": -3.08, "lower_mark_eV": -8.4, "upper_mark_eV": -0.6}, "B 2p": {"electrons_per_atom": 2.6, "centre_eV": -3.73, "lower_mark_eV": -8.3, "upper_mark_eV": -1.4}}, "states_at_the_fermi_level_per_eV_per_atom": 0.24, "mean_states_per_eV_per_atom_in_ranges_from_the_fermi_level": {"−1.5 to 0 eV": 0.28, "−0.3 to 0 eV": 0.25, "0 to 0.3 eV": 0.24, "0 to 1.5 eV": 0.16}, "shares_at_the_fermi_level_percent": {"Sc 3d": 56, "B 2p": 29, "Zr 4d": 11, "the rest": 4}, "states_at_the_fermi_level_per_eV_per_atom_of_its_element": {"Sc 3d": 0.53, "Zr 4d": 0.31, "B 2p": 0.1}}, "structure": {"cell": {"a": 3.145, "c": 14.168}, "sites": [["Sc", "1a", 0, 0, 0], ["Sc", "2e", 0, 0, 0.2491], ["Zr", "1b", 0, 0, 0.5], ["B", "4h", "1/3", "2/3", 0.1245], ["B", "4h", "1/3", "2/3", 0.3734]], "relaxed_in": "r²SCAN", "starting_structure": "a calculated one, made by putting other elements into a structure from the Materials Project or the Crystallography Open Database and relaxing it with the learned potential PET-OMat"}, "ground_state": {"method": "r²SCAN", "program": "our DFT code", "energy_above_hull_meV_per_atom": 4, "magnetic_order": "none"}, "notes_on_the_results": {"notes": ["Within 1.5 eV of the Fermi level the density of states, per eV and atom and averaged over about 0.1 eV, is highest (0.38) at the lower end of that range. Within 1.5 eV of the Fermi level it is lowest (0.061) at +1.30 eV."]}, "run_times": {"this_property": ["Our DFT code, r²SCAN single point with density of states (12 atoms, 507 k-points, 2,880-point k-mesh for the density of states): 9 s on 16 vCPUs (AMD EPYC)."]}}